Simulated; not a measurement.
{"series": "surface segregation, as the cover changes (dopant: Te; crystal: Ge; face: (001)-2×1; in a cell of four dimers)", "what_changes": "the cover", "about": "These values are gathered from the members' own records, and the series may have further members that aren't given here. A pair of members is compared in the methods that have both. The methods disagree on it if two put it in opposite orders, each by more than any stated margin, and it's otherwise too close to tell if one is within that margin. Signs are counted likewise. A percentage is null where the mean size is within the margin. Agreement between methods doesn't show that they're right.", "quantities": [{"quantity": "the segregation energy from a deep layer to the lowest site in the second outermost layer of the atoms that it replaces, with any cover left in place, in eV", "methods_and_checks": ["Plane-wave PAW DFT on slabs in the DFT code, with no zero-point terms. The structures were relaxed with r²SCAN+rVV10, and any other method is a single point on those. This sort of step missed our check against measurements. Against 6 measured segregation enthalpies on Si(001) and Ge(001), r²SCAN+rVV10 was off by 0.29 eV on average (53% of their mean size), and too low in 4. On the same structures the error was 0.30 eV (53%) in HSE06-D3(BJ), 0.26 eV (47%) in rev-vdW-DF2, 0.28 eV (51%) in RPBE. Of 9 differences over 0.3 eV between those cases, r²SCAN+rVV10 had the right sign in 8, and was off by 0.39 eV (72%) on average. The references are all one laboratory's, from growth that may not have reached equilibrium, and no compound was checked. RPBE has no dispersion term, so can put a state that dispersion binds, as it does a large adsorbed molecule, far too high. The methods' agreement is therefore also counted without it. "], "members": [{"member": "Cl", "note": "Its own record lists a doubt. The program warned of one of its states in HSE06-D3(BJ).", "r²SCAN+rVV10": -1.25, "HSE06-D3(BJ)": -1.38, "rev-vdW-DF2": -1.14, "RPBE": -0.95}, {"member": "H", "note": "Its own record lists a doubt. The program warned of one of its states in HSE06-D3(BJ).", "r²SCAN+rVV10": -0.57, "HSE06-D3(BJ)": -0.61, "rev-vdW-DF2": -0.4, "RPBE": -0.44}, {"member": "none", "note": "Its own record lists a doubt.", "r²SCAN+rVV10": -1.69, "HSE06-D3(BJ)": -1.85, "rev-vdW-DF2": -1.48, "RPBE": -1.6}], "agreement": {"margin": 0.03, "all methods but RPBE": {"on_each_member's_sign": {"agree": 3, "disagree": 0}, "on_each_pair's_order": {"agree": 3, "disagree": 0}}, "all methods": {"on_each_member's_sign": {"agree": 3, "disagree": 0}, "on_each_pair's_order": {"agree": 3, "disagree": 0}}, "HSE06-D3(BJ) against r²SCAN+rVV10": {"on_each_member's_sign": {"agree": 3, "disagree": 0}, "on_each_pair's_order": {"agree": 3, "disagree": 0}, "mean_difference": -0.11, "mean_absolute_difference_as_percent_of_the_mean_size": 9.4, "mean_absolute_difference_in_changes_between_members_as_percent_of_their_mean_size": 10.7}, "rev-vdW-DF2 against r²SCAN+rVV10": {"on_each_member's_sign": {"agree": 3, "disagree": 0}, "on_each_pair's_order": {"agree": 3, "disagree": 0}, "mean_difference": 0.163, "mean_absolute_difference_as_percent_of_the_mean_size": 14.0, "mean_absolute_difference_in_changes_between_members_as_percent_of_their_mean_size": 8.9}, "RPBE against r²SCAN+rVV10": {"on_each_member's_sign": {"agree": 3, "disagree": 0}, "on_each_pair's_order": {"agree": 3, "disagree": 0}, "mean_difference": 0.173, "mean_absolute_difference_as_percent_of_the_mean_size": 14.8, "mean_absolute_difference_in_changes_between_members_as_percent_of_their_mean_size": 18.8}}}, {"quantity": "the segregation energy from a deep layer to a bare top site, whose covering atom goes to the gas as half a molecule, in eV", "methods_and_checks": ["Plane-wave PAW DFT on slabs in the DFT code, with no zero-point terms. The structures were relaxed with r²SCAN+rVV10, and any other method is a single point on those. This sort of step missed our check against measurements. Against 6 measured segregation enthalpies on Si(001) and Ge(001), r²SCAN+rVV10 was off by 0.29 eV on average (53% of their mean size), and too low in 4. On the same structures the error was 0.30 eV (53%) in HSE06-D3(BJ), 0.26 eV (47%) in rev-vdW-DF2, 0.28 eV (51%) in RPBE. Of 9 differences over 0.3 eV between those cases, r²SCAN+rVV10 had the right sign in 8, and was off by 0.39 eV (72%) on average. The references are all one laboratory's, from growth that may not have reached equilibrium, and no compound was checked. RPBE has no dispersion term, so can put a state that dispersion binds, as it does a large adsorbed molecule, far too high. The methods' agreement is therefore also counted without it. "], "members": [{"member": "Cl", "note": "Its own record lists a doubt. The program warned of one of its states in HSE06-D3(BJ).", "r²SCAN+rVV10": -0.33, "HSE06-D3(BJ)": -0.33, "rev-vdW-DF2": -0.24, "RPBE": -0.52}, {"member": "H", "note": "Its own record lists a doubt. The program warned of one of its states in HSE06-D3(BJ).", "r²SCAN+rVV10": -1.81, "HSE06-D3(BJ)": -1.79, "rev-vdW-DF2": -1.65, "RPBE": -1.76}], "agreement": {"margin": 0.03, "all methods but RPBE": {"on_each_member's_sign": {"agree": 2, "disagree": 0}, "on_each_pair's_order": {"agree": 1, "disagree": 0}}, "all methods": {"on_each_member's_sign": {"agree": 2, "disagree": 0}, "on_each_pair's_order": {"agree": 1, "disagree": 0}}, "HSE06-D3(BJ) against r²SCAN+rVV10": {"on_each_member's_sign": {"agree": 2, "disagree": 0}, "on_each_pair's_order": {"agree": 1, "disagree": 0}, "mean_difference": 0.01, "mean_absolute_difference_as_percent_of_the_mean_size": 0.9, "mean_absolute_difference_in_changes_between_members_as_percent_of_their_mean_size": 1.4}, "rev-vdW-DF2 against r²SCAN+rVV10": {"on_each_member's_sign": {"agree": 2, "disagree": 0}, "on_each_pair's_order": {"agree": 1, "disagree": 0}, "mean_difference": 0.125, "mean_absolute_difference_as_percent_of_the_mean_size": 11.7, "mean_absolute_difference_in_changes_between_members_as_percent_of_their_mean_size": 4.7}, "RPBE against r²SCAN+rVV10": {"on_each_member's_sign": {"agree": 2, "disagree": 0}, "on_each_pair's_order": {"agree": 1, "disagree": 0}, "mean_difference": -0.07, "mean_absolute_difference_as_percent_of_the_mean_size": 11.2, "mean_absolute_difference_in_changes_between_members_as_percent_of_their_mean_size": 16.2}}}]}